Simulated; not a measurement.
{"formula": "Y2(SO4)3", "space_group": "R-3c", "property": "lattice thermal conductivity", "of": {"temperature_K": 600}, "method": {"name": "the phonons' Boltzmann equation with three-phonon, four-phonon and isotope scattering, and wave-like tunnelling between branches, on forces from r²SCAN", "program": "The DFT code, phono3py 4.13 and FourPhonon 1.3, with our own scripts for the force constants", "known_error": "In our tests near 300 K, some in PBEsol, crystals that were too anharmonic for this method or had imaginary modes came out at 0.3 to 4 times the measured value."}, "notes": ["The crystal is taken as perfectly ordered, and any mixing of its elements on one kind of site, as in a solid solution, would usually lower the conductivity, and greatly if their masses differ widely.", "An element's sites are numbered in the order in which the structure lists them.", "Wavevectors q are in the reciprocal axes of the conventional cell.", "The remaining notes are on the crystal's structure and ground state.", "The gap in r²SCAN is typically 20 to 30% too narrow, by our tests."], "caution": "Some of these results are doubtful; see the notes after them.", "values": {"conductivity_W_per_m_K": null}, "structure": {"cell": {"a": 9.215, "c": 23.733}, "sites": [["Y", "12c", 0, 0, 0.1433], ["S", "18e", 0.2844, 0, 0.25], ["O", "36f", 0.0278, 0.207, 0.2], ["O", "36f", 0.0308, 0.2158, 0.908]], "relaxed_in": "r²SCAN", "starting_structure": "a calculated one from the Materials Cloud three-dimensional crystals database, as copied in the data set Massive Atomic Diversity"}, "ground_state": {"method": "r²SCAN", "program": "dft", "energy_above_hull_meV_per_atom": 0, "magnetic_order": "none"}, "notes_on_the_results": {"notes": ["The conductivity isn't settled, since at 600 K the calculated widths of its phonons are on average 52.8% of their frequencies, counting none as over 100%, and we trust this perturbation theory only up to 8%. Without four-phonon scattering, whose calculated rates are unsure once they are so high, the mean width would be 18.7%. The fitted force constants give no imaginary phonon.", "The solution itself came to 1.89 W/(m K), as a mean over directions. That and the figures below may be far off, and count as no values. In our tests, crystals that were too anharmonic mostly came out at 0.4 to 0.9 times their measured conductivities, but CuI at 4 times. The force constants were fitted to the forces in 44 randomly displaced supercells, with Born charges found by perturbation theory with r²SCAN.", "By direction, the solution came to 1.81 W/(m K) in the plane of a and b, and 2.06 along c.", "The heat capacity is 2.06 MJ/(m³ K). In displacements as large as classical thermal motion's, the cubic forces are 17% of the harmonic ones. The strongest bonds set that figure, which says little of a loosely held atom. Over all the modes, most of which carry little heat, the phonons' widths are on average 52.8% of their frequencies, and would be 18.7% without four-phonon scattering. Four-phonon collisions make 55% of the scattering of those that carry the heat.", "Half of the heat is carried by phonons below 232 cm⁻¹, and nine tenths below 315, in a spectrum that reaches 1270 and whose widest gap runs from 653 to 1071. Half is carried by free paths of over 0.24 nm, in modes that hold 3.5% of the heat capacity. Half is carried by phonons that are faster than 2.7 km/s, and half by those that live longer than 0.10 ps. These medians follow whichever modes still carry the heat, so more scattering can raise them.", "By frequency, 82% of the heat is carried below 300 cm⁻¹, and from there, in steps of 50 cm⁻¹, the shares are 11, 0 and 2%, with 5% above 450. By branch, counted from the lowest at each wavevector, the first 6 carry 0, 1, 0, 0, 0 and 0%, and the other 96 together 98%.", "These are the 8 modes with the largest shares of the heat on this mesh of 225 wavevectors, each with its number of equivalent wavevectors, its frequency, speed and lifetime, and their joint share: branch 48 at q = (1/5, 1/5, 1), ×12, 296 cm⁻¹, 3.5 km/s, 0.17 ps, 1.7%; branch 48 at q = (1/5, 2/5, 2/3), ×12, 285 cm⁻¹, 3.0 km/s, 0.20 ps, 1.5%; branch 48 at q = (1/5, 1/5, 2/3), ×12, 306 cm⁻¹, 3.4 km/s, 0.16 ps, 1.4%; branch 48 at q = (0, 2/5, 1), ×6, 280 cm⁻¹, 4.3 km/s, 0.19 ps, 1.4%; branch 48 at q = (1/5, 2/5, 1/3), ×12, 294 cm⁻¹, 3.1 km/s, 0.18 ps, 1.4%; branch 48 at q = (1/5, 1/5, 4/3), ×12, 288 cm⁻¹, 3.0 km/s, 0.18 ps, 1.3%; branch 48 at q = (0, 2/5, 2/3), ×6, 292 cm⁻¹, 4.4 km/s, 0.17 ps, 1.3%; branch 47 at q = (2/5, 1/5, 0), ×12, 284 cm⁻¹, 2.7 km/s, 0.20 ps, 1.2%. The modes nearest Γ also stand for the longer waves that the mesh misses, so their shares, and those of the lowest frequencies, depend on the mesh. The four-phonon rates are sampled at random, so the lifetime and share of a mode that is scattered mostly that way can be far off.", "It would be 9% higher without four-phonon scattering, the same with one isotope of each element, and the same by relaxation times. Tunnelling between modes gives 97% of it, or 1.8 W/(m K), which is left out of the shares of the heat above. In grains of 100 nm, whose walls scatter every phonon, it is 1.89 W/(m K), or 100% as much. Of the heat in those grains, tunnelling aside, half is carried below 232 cm⁻¹ and nine tenths below 315, and the lowest three branches carry 1%. With the bulk crystal's tunnelling, the conductivity within such a grain is 1.81 W/(m K) along a, 1.81 along b and 2.06 along c. Tunnelling isn't calculated again for the mean values without four-phonon scattering, with one isotope of each element and in grains, but is held at 1.8 W/(m K).", "By the fitted force constants, the lowest optical mode at Γ is 24 cm⁻¹, with 92% of its kinetic energy on O (69% on O1 and 24% on O2); and the lowest mode of the waves that double the cell, at q = (1/2, 0, 1/2), is 18 cm⁻¹, with 71% of its kinetic energy on O (37% on O2 and 34% on O1), 17% on S and 12% on Y. Under 40 cm⁻¹ the fit can be off by tens of cm⁻¹, and can hide a weak instability.", "At 600 K its phonons are strongly damped. Heat then also shifts their frequencies, which is left out, and can change the value by a third or more. The widths and the four-phonon share may be too high, and the conductivity too low, since the crystal has stiff bonds, with phonons up to 1270 cm⁻¹, and where such bonds swing, as in a molecular ion, this method can overstate four-phonon scattering.", "In its harmonic spectrum, by frozen waves, a mode at Γ or on the zone's boundary is too soft, beside the calculation's noise, to be sure of its frequency or that it's real."]}, "run_times": {"this_property": ["Drawing of randomly displaced supercells: 3 s on 4 vCPUs (AMD EPYC).", "r²SCAN single point, 48 runs: from 9 s (102 atoms, 2 k-points) to 52 s (170 atoms, 4 k-points) on 16 vCPUs, summing to 19 min.", "r²SCAN DFPT permittivity and Born charges with their ground state (34 atoms, 16 k-points, further k-points of its own for the field's response): 16 s on 16 vCPUs (AMD EPYC).", "phono3py and FourPhonon, phonon Boltzmann transport with three-phonon scattering and randomly sampled four-phonon processes, after a fit of force constants to given forces (34 atoms, 225 three-phonon q-points): 9.2 min on 16 vCPUs (AMD EPYC).", "Together these used 7.6 vCPU-hours."]}}